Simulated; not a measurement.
{"material": "amorphous Hf₀.₉Si₀.₁O₂ on 4H-SiC", "family": "amorphous insulators on GaN and silicon carbide", "design": {"channel": "4H-SiC", "host": "Hf", "guest": "Si", "share": 0.1, "nitrogen": 0}, "what": "one periodic stack of amorphous Hf₀.₉Si₀.₁O₂ and 4H-SiC(0001), with two interfaces", "formula": "Hf28C120H24O74Si123", "method": "Quenched from the melt with the learned potential PET-MAD, and partly relaxed in r²SCAN with the channel's inner planes held. The barriers use this stack's line-up, HSE06 edges for the channel, and dielectric-dependent PBE0 edges for the vibrating glass. The channel is two mirrored halves, whose backs are capped with hydrogen and face each other across a gap.", "check_against_measurements": {"summary": "Barriers for holes were compared with 18 photoemission values from three groups, mostly of simple oxides on GaN. A change of insulator within one group's values was 0.63 eV off, against 1.03 eV for predicting no change, but among the metal oxides alone it was hardly better than predicting no change. Barriers for electrons failed the same check (1.6 eV off, no better than no change), and oxynitrides, the interface's own dipole and the other properties are unchecked.", "properties": {"barrier for holes": {"bar": "missed, with an error in a change of 0.63 eV, where 0.5 was allowed and predicting no change gives 1.03", "least_change_taken_as_resolved": "0.65 eV"}}, "failed": {"barrier for electrons": "an error in a change of 1.63 eV, against a bar of 0.50 and 1.60 for predicting no change"}}, "known_limit": "Against 12 measured cases on GaN and SiC, ten of this method's conduction edges were within about 0.8 eV, as often high as low. MgO's was about 3 eV too low, and that of an oxide of Al and Ti 1.5 eV too high. So a change in the barrier for electrons between insulators was no better than predicting none.", "caveats": ["By our own rule, a cell is partly crystallised if its cations' strongest Bragg peak is over half a perfect crystal's. Glassy ones have 0.15 to 0.4 of it, and some lie between.", "The hybrid's gaps of these glasses can miss those of real films by about 2 eV either way. Silica's is 9.9 eV against a measured 8.9 (Afanas'ev and Stesmans, 2000), and MgO's barriers on GaN are 2.3 eV for holes and 0.1 for electrons, against a measured 1.2 and 2.8 (Supardan and colleagues, 2019)."], "against_photoemission": "This very pair wasn't compared. In the check's HfO₂ on 4H-SiC, the insulator's conduction edge over the channel's valence edge is 0.23 eV above one group's measured value, and the barrier for holes is 0.57 eV above one group's measured value. This design may miss by another amount.", "quench_ps": 13.8, "partly_crystallised": false, "strongest_bragg_peak_of_the_cations": 0.29, "barriers_ev": {"electrons": 1.365, "holes": 1.977}, "r2scan_gap_at_one_k_point_ev": 2.923, "largest_force_left_ev_angstrom": 0.086, "structure_from_learned_potential": {"lattice_angstrom": [[9.228, 5.328, 0.0], [-9.228, 5.328, 0.0], [0.0, 0.0, 43.314]], "sites_fractional": [["Si", 0.9996, 0.5003, 0.6323], ["Si", 0.1613, 0.8334, 0.6341], ["Si", 0.9997, 0.0053, 0.631], ["Si", 0.1661, 0.338, 0.6318], ["Si", 0.332, 0.6693, 0.6333], ["Si", 0.3293, 0.1642, 0.6327], ["Si", 0.5002, 0.4974, 0.6345], ["Si", 0.6663, 0.8355, 0.6327], ["Si", 0.4992, 0.9996, 0.6334], ["Si", 0.6664, 0.3342, 0.6324], ["Si", 0.834, 0.6713, 0.6323], ["Si", 0.8297, 0.1674, 0.6316], ["C", 0.1646, 0.6688, 0.6188], ["C", 0.33, 0.997, 0.6192], ["C", 0.1672, 0.1715, 0.6175], ["C", 0.3354, 0.5028, 0.6192], ["C", 0.4983, 0.8331, 0.6182], ["C", 0.4982, 0.3319, 0.6188], ["C", 0.6649, 0.6661, 0.6192], ["C", 0.8317, 0.0019, 0.6173], ["C", 0.6642, 0.1672, 0.6178], ["C", 0.8338, 0.5029, 0.6184], ["C", 0.9999, 0.8369, 0.6179], ["C", 0.998, 0.3342, 0.6175], ["Si", 0.1664, 0.6676, 0.5749], ["Si", 0.3324, 0.9988, 0.5751], ["Si", 0.1669, 0.1678, 0.5743], ["Si", 0.3343, 0.5007, 0.575], ["Si", 0.4995, 0.8332, 0.5748], ["Si", 0.4995, 0.3331, 0.5749], ["Si", 0.6659, 0.6662, 0.575], ["Si", 0.8328, 0.0003, 0.5742], ["Si", 0.666, 0.1665, 0.5745], ["Si", 0.8335, 0.5005, 0.5746], ["Si", 0.0003, 0.8339, 0.5744], ["Si", 0.9995, 0.3333, 0.5742], ["C", 0.1667, 0.5, 0.5601], ["C", 0.3333, 0.8333, 0.5601], ["C", 0.1667, 1.0, 0.5601], ["C", 0.3333, 0.3333, 0.5601], ["C", 0.5, 0.6667, 0.5601], ["C", 0.5, 0.1667, 0.5601], ["C", 0.6667, 0.5, 0.5601], ["C", 0.8333, 0.8333, 0.5601], ["C", 0.6667, 1.0, 0.5601], ["C", 0.8333, 0.3333, 0.5601], ["C", 0.0, 0.6667, 0.5601], ["C", 0.0, 0.1667, 0.5601], ["Si", 0.1667, 0.5, 0.5164], ["Si", 0.3333, 0.8333, 0.5164], ["Si", 0.1667, 1.0, 0.5164], ["Si", 0.3333, 0.3333, 0.5164], ["Si", 0.5, 0.6667, 0.5164], ["Si", 0.5, 0.1667, 0.5164], ["Si", 0.6667, 0.5, 0.5164], ["Si", 0.8333, 0.8333, 0.5164], ["Si", 0.6667, 1.0, 0.5164], ["Si", 0.8333, 0.3333, 0.5164], ["Si", 0.0, 0.6667, 0.5164], ["Si", 0.0, 0.1667, 0.5164], ["C", 0.1667, 0.6667, 0.5019], ["C", 0.3333, 0.0, 0.5019], ["C", 0.1667, 0.1667, 0.5019], ["C", 0.3333, 0.5, 0.5019], ["C", 0.5, 0.8333, 0.5019], ["C", 0.5, 0.3333, 0.5019], ["C", 0.6667, 0.6667, 0.5019], ["C", 0.8333, 0.0, 0.5019], ["C", 0.6667, 0.1667, 0.5019], ["C", 0.8333, 0.5, 0.5019], ["C", 0.0, 0.8333, 0.5019], ["C", 0.0, 0.3333, 0.5019], ["Si", 0.1667, 0.6667, 0.4583], ["Si", 0.3333, 0.0, 0.4583], ["Si", 0.1667, 0.1667, 0.4583], ["Si", 0.3333, 0.5, 0.4583], ["Si", 0.5, 0.8333, 0.4583], ["Si", 0.5, 0.3333, 0.4583], ["Si", 0.6667, 0.6667, 0.4583], ["Si", 0.8333, 0.0, 0.4583], ["Si", 0.6667, 0.1667, 0.4583], ["Si", 0.8333, 0.5, 0.4583], ["Si", 0.0, 0.8333, 0.4583], ["Si", 0.0, 0.3333, 0.4583], ["C", 1.0, 0.5, 0.4439], ["C", 0.1667, 0.8333, 0.4439], ["C", 0.0, 0.0, 0.4439], ["C", 0.1667, 0.3333, 0.4439], ["C", 0.3333, 0.6667, 0.4439], ["C", 0.3333, 0.1667, 0.4439], ["C", 0.5, 0.5, 0.4439], ["C", 0.6667, 0.8333, 0.4439], ["C", 0.5, 1.0, 0.4439], ["C", 0.6667, 0.3333, 0.4439], ["C", 0.8333, 0.6667, 0.4439], ["C", 0.8333, 0.1667, 0.4439], ["Si", 1.0, 0.5, 0.4002], ["Si", 0.1667, 0.8333, 0.4002], ["Si", 0.0, 0.0, 0.4002], ["Si", 0.1667, 0.3333, 0.4002], ["Si", 0.3333, 0.6667, 0.4002], ["Si", 0.3333, 0.1667, 0.4002], ["Si", 0.5, 0.5, 0.4002], ["Si", 0.6667, 0.8333, 0.4002], ["Si", 0.5, 1.0, 0.4002], ["Si", 0.6667, 0.3333, 0.4002], ["Si", 0.8333, 0.6667, 0.4002], ["Si", 0.8333, 0.1667, 0.4002], ["C", 0.1667, 0.6667, 0.3856], ["C", 0.3333, 0.0, 0.3856], ["C", 0.1667, 0.1667, 0.3856], ["C", 0.3333, 0.5, 0.3856], ["C", 0.5, 0.8333, 0.3856], ["C", 0.5, 0.3333, 0.3856], ["C", 0.6667, 0.6667, 0.3856], ["C", 0.8333, 0.0, 0.3856], ["C", 0.6667, 0.1667, 0.3856], ["C", 0.8333, 0.5, 0.3856], ["C", 0.0, 0.8333, 0.3856], ["C", 0.0, 0.3333, 0.3856], ["H", 0.1667, 0.6667, 0.3609], ["H", 0.3333, 0.0, 0.3609], ["H", 0.1667, 0.1667, 0.3609], ["H", 0.3333, 0.5, 0.3609], ["H", 0.5, 0.8333, 0.3609], ["H", 0.5, 0.3333, 0.3609], ["H", 0.6667, 0.6667, 0.3609], ["H", 0.8333, 0.0, 0.3609], ["H", 0.6667, 0.1667, 0.3609], ["H", 0.8333, 0.5, 0.3609], ["H", 0.0, 0.8333, 0.3609], ["H", 0.0, 0.3333, 0.3609], ["Si", 0.9962, 0.5011, 0.9998], ["Si", 0.1652, 0.8307, 0.0005], ["Si", 0.9984, 0.0014, 0.0004], ["Si", 0.1664, 0.3324, 0.9987], ["Si", 0.3295, 0.6619, 0.9991], ["Si", 0.331, 0.1692, 0.0007], ["Si", 0.4982, 0.5008, 0.999], ["Si", 0.6661, 0.8321, 0.9998], ["Si", 0.5046, 0.0006, 0.0007], ["Si", 0.6667, 0.333, 0.0004], ["Si", 0.8308, 0.6661, 0.9996], ["Si", 0.8336, 0.1696, 0.0012], ["C", 0.1654, 0.6652, 0.0144], ["C", 0.3343, 0.0004, 0.0136], ["C", 0.1648, 0.1674, 0.0149], ["C", 0.3311, 0.4982, 0.0141], ["C", 0.4975, 0.8301, 0.0137], ["C", 0.4995, 0.3344, 0.014], ["C", 0.6654, 0.6665, 0.014], ["C", 0.8315, 1.0, 0.0148], ["C", 0.6663, 0.167, 0.0154], ["C", 0.8319, 0.5007, 0.015], ["C", 0.9991, 0.8333, 0.0137], ["C", 0.0015, 0.336, 0.0136], ["Si", 0.1665, 0.6662, 0.0581], ["Si", 0.3336, 0.0001, 0.0579], ["Si", 0.1664, 0.1672, 0.0583], ["Si", 0.3327, 0.4996, 0.0578], ["Si", 0.4994, 0.8324, 0.0579], ["Si", 0.5, 0.3339, 0.0579], ["Si", 0.6664, 0.6665, 0.0579], ["Si", 0.8329, 0.9998, 0.0582], ["Si", 0.6665, 0.1667, 0.0586], ["Si", 0.8332, 0.5002, 0.0582], ["Si", 0.9997, 0.8331, 0.0579], ["Si", 0.0007, 0.3341, 0.0578], ["C", 0.1667, 0.5, 0.0725], ["C", 0.3333, 0.8333, 0.0725], ["C", 0.1667, 1.0, 0.0725], ["C", 0.3333, 0.3333, 0.0725], ["C", 0.5, 0.6667, 0.0725], ["C", 0.5, 0.1667, 0.0725], ["C", 0.6667, 0.5, 0.0725], ["C", 0.8333, 0.8333, 0.0725], ["C", 0.6667, 1.0, 0.0725], ["C", 0.8333, 0.3333, 0.0725], ["C", 0.0, 0.6667, 0.0725], ["C", 0.0, 0.1667, 0.0725], ["Si", 0.1667, 0.5, 0.1163], ["Si", 0.3333, 0.8333, 0.1163], ["Si", 0.1667, 1.0, 0.1163], ["Si", 0.3333, 0.3333, 0.1163], ["Si", 0.5, 0.6667, 0.1163], ["Si", 0.5, 0.1667, 0.1163], ["Si", 0.6667, 0.5, 0.1163], ["Si", 0.8333, 0.8333, 0.1163], ["Si", 0.6667, 1.0, 0.1163], ["Si", 0.8333, 0.3333, 0.1163], ["Si", 0.0, 0.6667, 0.1163], ["Si", 0.0, 0.1667, 0.1163], ["C", 0.1667, 0.6667, 0.1308], ["C", 0.3333, 0.0, 0.1308], ["C", 0.1667, 0.1667, 0.1308], ["C", 0.3333, 0.5, 0.1308], ["C", 0.5, 0.8333, 0.1308], ["C", 0.5, 0.3333, 0.1308], ["C", 0.6667, 0.6667, 0.1308], ["C", 0.8333, 0.0, 0.1308], ["C", 0.6667, 0.1667, 0.1308], ["C", 0.8333, 0.5, 0.1308], ["C", 0.0, 0.8333, 0.1308], ["C", 0.0, 0.3333, 0.1308], ["Si", 0.1667, 0.6667, 0.1744], ["Si", 0.3333, 0.0, 0.1744], ["Si", 0.1667, 0.1667, 0.1744], ["Si", 0.3333, 0.5, 0.1744], ["Si", 0.5, 0.8333, 0.1744], ["Si", 0.5, 0.3333, 0.1744], ["Si", 0.6667, 0.6667, 0.1744], ["Si", 0.8333, 0.0, 0.1744], ["Si", 0.6667, 0.1667, 0.1744], ["Si", 0.8333, 0.5, 0.1744], ["Si", 0.0, 0.8333, 0.1744], ["Si", 0.0, 0.3333, 0.1744], ["C", 1.0, 0.5, 0.1888], ["C", 0.1667, 0.8333, 0.1888], ["C", 0.0, 0.0, 0.1888], ["C", 0.1667, 0.3333, 0.1888], ["C", 0.3333, 0.6667, 0.1888], ["C", 0.3333, 0.1667, 0.1888], ["C", 0.5, 0.5, 0.1888], ["C", 0.6667, 0.8333, 0.1888], ["C", 0.5, 1.0, 0.1888], ["C", 0.6667, 0.3333, 0.1888], ["C", 0.8333, 0.6667, 0.1888], ["C", 0.8333, 0.1667, 0.1888], ["Si", 1.0, 0.5, 0.2325], ["Si", 0.1667, 0.8333, 0.2325], ["Si", 0.0, 0.0, 0.2325], ["Si", 0.1667, 0.3333, 0.2325], ["Si", 0.3333, 0.6667, 0.2325], ["Si", 0.3333, 0.1667, 0.2325], ["Si", 0.5, 0.5, 0.2325], ["Si", 0.6667, 0.8333, 0.2325], ["Si", 0.5, 1.0, 0.2325], ["Si", 0.6667, 0.3333, 0.2325], ["Si", 0.8333, 0.6667, 0.2325], ["Si", 0.8333, 0.1667, 0.2325], ["C", 0.1667, 0.6667, 0.2471], ["C", 0.3333, 0.0, 0.2471], ["C", 0.1667, 0.1667, 0.2471], ["C", 0.3333, 0.5, 0.2471], ["C", 0.5, 0.8333, 0.2471], ["C", 0.5, 0.3333, 0.2471], ["C", 0.6667, 0.6667, 0.2471], ["C", 0.8333, 0.0, 0.2471], ["C", 0.6667, 0.1667, 0.2471], ["C", 0.8333, 0.5, 0.2471], ["C", 0.0, 0.8333, 0.2471], ["C", 0.0, 0.3333, 0.2471], ["H", 0.1667, 0.6667, 0.2718], ["H", 0.3333, 0.0, 0.2718], ["H", 0.1667, 0.1667, 0.2718], ["H", 0.3333, 0.5, 0.2718], ["H", 0.5, 0.8333, 0.2718], ["H", 0.5, 0.3333, 0.2718], ["H", 0.6667, 0.6667, 0.2718], ["H", 0.8333, 0.0, 0.2718], ["H", 0.6667, 0.1667, 0.2718], ["H", 0.8333, 0.5, 0.2718], ["H", 0.0, 0.8333, 0.2718], ["H", 0.0, 0.3333, 0.2718], ["O", 0.489, 0.6306, 0.8942], ["Si", 0.9805, 0.7459, 0.6947], ["O", 0.1552, 0.0141, 0.7705], ["O", 0.3126, 0.642, 0.9606], ["Hf", 0.8231, 0.3783, 0.7022], ["O", 0.4325, 0.2871, 0.7206], ["Hf", 0.1824, 0.5241, 0.7023], ["Hf", 0.3427, 0.0096, 0.9402], ["O", 0.2719, 0.2435, 0.8221], ["O", 0.722, 0.402, 0.7395], ["O", 0.1361, 0.5354, 0.8208], ["Si", 0.4742, 0.449, 0.709], ["O", 0.3192, 0.1615, 0.9628], ["O", 0.6212, 0.4354, 0.9065], ["O", 0.8279, 0.1733, 0.9637], ["O", 0.8483, 0.6871, 0.6701], ["Hf", 0.7865, 0.4995, 0.9341], ["Hf", 0.1024, 0.8935, 0.8726], ["Hf", 0.5332, 0.2009, 0.7479], ["Hf", 0.2648, 0.0535, 0.8086], ["O", 0.8287, 0.17, 0.67], ["O", 0.6871, 0.4797, 0.7958], ["O", 0.6661, 0.8409, 0.9618], ["O", 0.827, 0.3297, 0.8562], ["Hf", 0.8185, 0.1252, 0.865], ["O", 0.9864, 0.3422, 0.7215], ["Hf", 0.4775, 0.426, 0.8124], ["Hf", 0.6869, 0.2919, 0.818], ["O", 0.0259, 0.6618, 0.7772], ["O", 0.0117, 0.8717, 0.7197], ["Hf", 0.2183, 0.6967, 0.7886], ["O", 0.0174, 0.2361, 0.8484], ["O", 0.8467, 0.0368, 0.7249], ["Hf", 0.0012, 0.548, 0.8563], ["Hf", 0.9652, 0.9921, 0.7598], ["O", 0.06, 0.9375, 0.8298], ["O", 0.1551, 0.3471, 0.67], ["O", 0.1713, 0.3256, 0.96], ["O", 0.0271, 0.2026, 0.7795], ["O", 0.9904, 0.5141, 0.9616], ["O", 0.694, 0.1692, 0.724], ["O", 0.3211, 0.0483, 0.8578], ["O", 0.6052, 0.0838, 0.8407], ["O", 0.5322, 0.823, 0.7291], ["Hf", 0.8329, 0.6029, 0.763], ["O", 0.8236, 0.6589, 0.9618], ["O", 0.7681, 0.9929, 0.7796], ["O", 0.4884, 0.5056, 0.9617], ["O", 0.3753, 0.0207, 0.7312], ["O", 0.3114, 0.1453, 0.6696], ["Hf", 0.1523, 0.3408, 0.8152], ["O", 0.319, 0.8406, 0.9126], ["O", 0.9076, 0.1058, 0.9083], ["O", 0.9984, 0.0136, 0.9629], ["O", 0.3125, 0.6613, 0.6708], ["O", 0.6727, 0.8493, 0.6697], ["O", 0.6263, 0.1228, 0.7825], ["O", 0.131, 0.1539, 0.7254], ["Hf", 0.8324, 0.7877, 0.8339], ["O", 0.1357, 0.8274, 0.6738], ["Hf", 0.5958, 0.9353, 0.8072], ["O", 0.4473, 0.7474, 0.7888], ["O", 0.3276, 0.9005, 0.8043], ["O", 0.1907, 0.5146, 0.9074], ["O", 0.5062, 0.4849, 0.6723], ["O", 0.63, 0.9991, 0.895], ["Hf", 0.4274, 0.9371, 0.8724], ["O", 0.8454, 0.7884, 0.7809], ["O", 0.4646, 0.2287, 0.7904], ["O", 0.1765, 0.8263, 0.9622], ["O", 0.8939, 0.8275, 0.8772], ["O", 0.6819, 0.3433, 0.6697], ["Hf", 0.4531, 0.2769, 0.8865], ["O", 0.0043, 0.4952, 0.6707], ["O", 0.2406, 0.6246, 0.7446], ["O", 0.7611, 0.9483, 0.838], ["O", 0.9397, 0.605, 0.7163], ["O", 0.8666, 0.3466, 0.7933], ["O", 0.4624, 0.7872, 0.8494], ["O", 0.5164, 0.0055, 0.9618], ["Hf", 0.4471, 0.6365, 0.7508], ["O", 0.1717, 0.0164, 0.912], ["O", 0.6073, 0.6451, 0.8358], ["O", 0.2971, 0.3099, 0.9069], ["Hf", 0.7129, 0.01, 0.9366], ["O", 0.8952, 0.63, 0.8391], ["Si", 0.4735, 0.6414, 0.8572], ["Hf", 0.0028, 0.1703, 0.6954], ["Hf", 0.6396, 0.971, 0.6998], ["O", 0.4776, 0.1223, 0.9055], ["O", 0.5083, 0.9973, 0.6705], ["Hf", 0.1007, 0.1508, 0.9294], ["O", 0.5914, 0.5723, 0.7329], ["O", 0.552, 0.3382, 0.8464], ["O", 0.006, 0.0216, 0.6684], ["O", 0.6776, 0.3366, 0.9629], ["O", 0.1753, 0.7571, 0.8635], ["O", 0.3366, 0.4773, 0.716], ["O", 0.3493, 0.4855, 0.8438], ["Hf", 0.1519, 0.6447, 0.9304], ["Hf", 0.2337, 0.0534, 0.7096], ["O", 0.9636, 0.5783, 0.9039], ["Hf", 0.8385, 0.1963, 0.7629], ["Hf", 0.3591, 0.5062, 0.9279], ["O", 0.3582, 0.4643, 0.7825]]}, "structure_after_r2scan": {"lattice_angstrom": [[9.228, 5.328, 0.0], [-9.228, 5.328, 0.0], [0.0, 0.0, 43.314]], "sites_fractional": [["Si", 0.0018, 0.4994, 0.6318], ["Si", 0.1653, 0.8341, 0.6338], ["Si", 0.0011, 0.004, 0.6313], ["Si", 0.168, 0.338, 0.6318], ["Si", 0.3334, 0.6683, 0.6338], ["Si", 0.3319, 0.1648, 0.6323], ["Si", 0.5008, 0.4967, 0.6339], ["Si", 0.6685, 0.8354, 0.6333], ["Si", 0.5017, 0.9996, 0.6336], ["Si", 0.668, 0.3334, 0.6323], ["Si", 0.8378, 0.669, 0.6336], ["Si", 0.8324, 0.1672, 0.6318], ["C", 0.1669, 0.6688, 0.6189], ["C", 0.3331, 0.9977, 0.6192], ["C", 0.1686, 0.1706, 0.6177], ["C", 0.3367, 0.5028, 0.619], ["C", 0.5, 0.8325, 0.6187], ["C", 0.5001, 0.3319, 0.6185], ["C", 0.6684, 0.6661, 0.6202], ["C", 0.8333, 0.0011, 0.6176], ["C", 0.6662, 0.1666, 0.618], ["C", 0.8353, 0.502, 0.6184], ["C", 0.0014, 0.8356, 0.6185], ["C", 0.9998, 0.3334, 0.6174], ["Si", 0.1669, 0.6676, 0.5749], ["Si", 0.3331, 0.9989, 0.5751], ["Si", 0.1671, 0.1678, 0.5744], ["Si", 0.3343, 0.5007, 0.575], ["Si", 0.4998, 0.833, 0.5751], ["Si", 0.4998, 0.3329, 0.5748], ["Si", 0.6669, 0.6664, 0.5754], ["Si", 0.833, 0.0002, 0.5744], ["Si", 0.6664, 0.1663, 0.5746], ["Si", 0.8337, 0.5005, 0.5747], ["Si", 0.0003, 0.8335, 0.5747], ["Si", 0.9996, 0.3329, 0.5742], ["C", 0.1667, 0.5, 0.5601], ["C", 0.3333, 0.8333, 0.5601], ["C", 0.1667, 1.0, 0.5601], ["C", 0.3333, 0.3333, 0.5601], ["C", 0.5, 0.6667, 0.5601], ["C", 0.5, 0.1667, 0.5601], ["C", 0.6667, 0.5, 0.5601], ["C", 0.8333, 0.8333, 0.5601], ["C", 0.6667, 1.0, 0.5601], ["C", 0.8333, 0.3333, 0.5601], ["C", 0.0, 0.6667, 0.5601], ["C", 0.0, 0.1667, 0.5601], ["Si", 0.1667, 0.5, 0.5164], ["Si", 0.3333, 0.8333, 0.5164], ["Si", 0.1667, 1.0, 0.5164], ["Si", 0.3333, 0.3333, 0.5164], ["Si", 0.5, 0.6667, 0.5164], ["Si", 0.5, 0.1667, 0.5164], ["Si", 0.6667, 0.5, 0.5164], ["Si", 0.8333, 0.8333, 0.5164], ["Si", 0.6667, 1.0, 0.5164], ["Si", 0.8333, 0.3333, 0.5164], ["Si", 0.0, 0.6667, 0.5164], ["Si", 0.0, 0.1667, 0.5164], ["C", 0.1667, 0.6667, 0.5019], ["C", 0.3333, 0.0, 0.5019], ["C", 0.1667, 0.1667, 0.5019], ["C", 0.3333, 0.5, 0.5019], ["C", 0.5, 0.8333, 0.5019], ["C", 0.5, 0.3333, 0.5019], ["C", 0.6667, 0.6667, 0.5019], ["C", 0.8333, 0.0, 0.5019], ["C", 0.6667, 0.1667, 0.5019], ["C", 0.8333, 0.5, 0.5019], ["C", 0.0, 0.8333, 0.5019], ["C", 0.0, 0.3333, 0.5019], ["Si", 0.1667, 0.6667, 0.4583], ["Si", 0.3333, 0.0, 0.4583], ["Si", 0.1667, 0.1667, 0.4583], ["Si", 0.3333, 0.5, 0.4583], ["Si", 0.5, 0.8333, 0.4583], ["Si", 0.5, 0.3333, 0.4583], ["Si", 0.6667, 0.6667, 0.4583], ["Si", 0.8333, 0.0, 0.4583], ["Si", 0.6667, 0.1667, 0.4583], ["Si", 0.8333, 0.5, 0.4583], ["Si", 0.0, 0.8333, 0.4583], ["Si", 0.0, 0.3333, 0.4583], ["C", 1.0, 0.5, 0.4439], ["C", 0.1667, 0.8333, 0.4439], ["C", 0.0, 0.0, 0.4439], ["C", 0.1667, 0.3333, 0.4439], ["C", 0.3333, 0.6667, 0.4439], ["C", 0.3333, 0.1667, 0.4439], ["C", 0.5, 0.5, 0.4439], ["C", 0.6667, 0.8333, 0.4439], ["C", 0.5, 1.0, 0.4439], ["C", 0.6667, 0.3333, 0.4439], ["C", 0.8333, 0.6667, 0.4439], ["C", 0.8333, 0.1667, 0.4439], ["Si", 1.0, 0.5, 0.4002], ["Si", 0.1667, 0.8333, 0.4002], ["Si", 0.0, 0.0, 0.4002], ["Si", 0.1667, 0.3333, 0.4002], ["Si", 0.3333, 0.6667, 0.4002], ["Si", 0.3333, 0.1667, 0.4002], ["Si", 0.5, 0.5, 0.4002], ["Si", 0.6667, 0.8333, 0.4002], ["Si", 0.5, 1.0, 0.4002], ["Si", 0.6667, 0.3333, 0.4002], ["Si", 0.8333, 0.6667, 0.4002], ["Si", 0.8333, 0.1667, 0.4002], ["C", 0.1667, 0.6667, 0.3856], ["C", 0.3333, 0.0, 0.3856], ["C", 0.1667, 0.1667, 0.3856], ["C", 0.3333, 0.5, 0.3856], ["C", 0.5, 0.8333, 0.3856], ["C", 0.5, 0.3333, 0.3856], ["C", 0.6667, 0.6667, 0.3856], ["C", 0.8333, 0.0, 0.3856], ["C", 0.6667, 0.1667, 0.3856], ["C", 0.8333, 0.5, 0.3856], ["C", 0.0, 0.8333, 0.3856], ["C", 0.0, 0.3333, 0.3856], ["H", 0.1667, 0.6667, 0.3609], ["H", 0.3333, 0.0, 0.3609], ["H", 0.1667, 0.1667, 0.3609], ["H", 0.3333, 0.5, 0.3609], ["H", 0.5, 0.8333, 0.3609], ["H", 0.5, 0.3333, 0.3609], ["H", 0.6667, 0.6667, 0.3609], ["H", 0.8333, 0.0, 0.3609], ["H", 0.6667, 0.1667, 0.3609], ["H", 0.8333, 0.5, 0.3609], ["H", 0.0, 0.8333, 0.3609], ["H", 0.0, 0.3333, 0.3609], ["Si", 0.9969, 0.5002, 0.9996], ["Si", 0.1666, 0.8304, 1.0], ["Si", 0.9955, 0.0007, 0.9994], ["Si", 0.1685, 0.3336, 0.9989], ["Si", 0.3318, 0.6626, 0.9995], ["Si", 0.329, 0.1654, 0.0008], ["Si", 0.4995, 0.4998, 0.9996], ["Si", 0.6647, 0.8302, 0.0001], ["Si", 0.5018, 0.9987, 0.0014], ["Si", 0.6674, 0.3322, 0.0001], ["Si", 0.8305, 0.6645, 0.999], ["Si", 0.8306, 0.1664, 0.0005], ["C", 0.1658, 0.6645, 0.0142], ["C", 0.3323, 0.999, 0.0145], ["C", 0.1633, 0.1657, 0.0144], ["C", 0.3325, 0.4984, 0.0144], ["C", 0.4978, 0.8295, 0.0143], ["C", 0.4986, 0.3317, 0.0137], ["C", 0.6663, 0.6654, 0.0143], ["C", 0.8307, 0.999, 0.0147], ["C", 0.6661, 0.1664, 0.0152], ["C", 0.8325, 0.5001, 0.0148], ["C", 0.9992, 0.8335, 0.0126], ["C", 0.0004, 0.3339, 0.013], ["Si", 0.1665, 0.6661, 0.0579], ["Si", 0.333, 0.9997, 0.0582], ["Si", 0.1658, 0.1666, 0.058], ["Si", 0.333, 0.4996, 0.0579], ["Si", 0.4994, 0.8321, 0.058], ["Si", 0.4998, 0.3331, 0.0577], ["Si", 0.6667, 0.6663, 0.0579], ["Si", 0.8328, 0.9997, 0.0581], ["Si", 0.6667, 0.1668, 0.0584], ["Si", 0.8332, 0.5002, 0.0581], ["Si", 0.9997, 0.8333, 0.0574], ["Si", 0.0003, 0.3336, 0.0575], ["C", 0.1667, 0.5, 0.0725], ["C", 0.3333, 0.8333, 0.0725], ["C", 0.1667, 1.0, 0.0725], ["C", 0.3333, 0.3333, 0.0725], ["C", 0.5, 0.6667, 0.0725], ["C", 0.5, 0.1667, 0.0725], ["C", 0.6667, 0.5, 0.0725], ["C", 0.8333, 0.8333, 0.0725], ["C", 0.6667, 1.0, 0.0725], ["C", 0.8333, 0.3333, 0.0725], ["C", 0.0, 0.6667, 0.0725], ["C", 0.0, 0.1667, 0.0725], ["Si", 0.1667, 0.5, 0.1163], ["Si", 0.3333, 0.8333, 0.1163], ["Si", 0.1667, 1.0, 0.1163], ["Si", 0.3333, 0.3333, 0.1163], ["Si", 0.5, 0.6667, 0.1163], ["Si", 0.5, 0.1667, 0.1163], ["Si", 0.6667, 0.5, 0.1163], ["Si", 0.8333, 0.8333, 0.1163], ["Si", 0.6667, 1.0, 0.1163], ["Si", 0.8333, 0.3333, 0.1163], ["Si", 0.0, 0.6667, 0.1163], ["Si", 0.0, 0.1667, 0.1163], ["C", 0.1667, 0.6667, 0.1308], ["C", 0.3333, 0.0, 0.1308], ["C", 0.1667, 0.1667, 0.1308], ["C", 0.3333, 0.5, 0.1308], ["C", 0.5, 0.8333, 0.1308], ["C", 0.5, 0.3333, 0.1308], ["C", 0.6667, 0.6667, 0.1308], ["C", 0.8333, 0.0, 0.1308], ["C", 0.6667, 0.1667, 0.1308], ["C", 0.8333, 0.5, 0.1308], ["C", 0.0, 0.8333, 0.1308], ["C", 0.0, 0.3333, 0.1308], ["Si", 0.1667, 0.6667, 0.1744], ["Si", 0.3333, 0.0, 0.1744], ["Si", 0.1667, 0.1667, 0.1744], ["Si", 0.3333, 0.5, 0.1744], ["Si", 0.5, 0.8333, 0.1744], ["Si", 0.5, 0.3333, 0.1744], ["Si", 0.6667, 0.6667, 0.1744], ["Si", 0.8333, 0.0, 0.1744], ["Si", 0.6667, 0.1667, 0.1744], ["Si", 0.8333, 0.5, 0.1744], ["Si", 0.0, 0.8333, 0.1744], ["Si", 0.0, 0.3333, 0.1744], ["C", 1.0, 0.5, 0.1888], ["C", 0.1667, 0.8333, 0.1888], ["C", 0.0, 0.0, 0.1888], ["C", 0.1667, 0.3333, 0.1888], ["C", 0.3333, 0.6667, 0.1888], ["C", 0.3333, 0.1667, 0.1888], ["C", 0.5, 0.5, 0.1888], ["C", 0.6667, 0.8333, 0.1888], ["C", 0.5, 1.0, 0.1888], ["C", 0.6667, 0.3333, 0.1888], ["C", 0.8333, 0.6667, 0.1888], ["C", 0.8333, 0.1667, 0.1888], ["Si", 1.0, 0.5, 0.2325], ["Si", 0.1667, 0.8333, 0.2325], ["Si", 0.0, 0.0, 0.2325], ["Si", 0.1667, 0.3333, 0.2325], ["Si", 0.3333, 0.6667, 0.2325], ["Si", 0.3333, 0.1667, 0.2325], ["Si", 0.5, 0.5, 0.2325], ["Si", 0.6667, 0.8333, 0.2325], ["Si", 0.5, 1.0, 0.2325], ["Si", 0.6667, 0.3333, 0.2325], ["Si", 0.8333, 0.6667, 0.2325], ["Si", 0.8333, 0.1667, 0.2325], ["C", 0.1667, 0.6667, 0.2471], ["C", 0.3333, 0.0, 0.2471], ["C", 0.1667, 0.1667, 0.2471], ["C", 0.3333, 0.5, 0.2471], ["C", 0.5, 0.8333, 0.2471], ["C", 0.5, 0.3333, 0.2471], ["C", 0.6667, 0.6667, 0.2471], ["C", 0.8333, 0.0, 0.2471], ["C", 0.6667, 0.1667, 0.2471], ["C", 0.8333, 0.5, 0.2471], ["C", 0.0, 0.8333, 0.2471], ["C", 0.0, 0.3333, 0.2471], ["H", 0.1667, 0.6667, 0.2718], ["H", 0.3333, 0.0, 0.2718], ["H", 0.1667, 0.1667, 0.2718], ["H", 0.3333, 0.5, 0.2718], ["H", 0.5, 0.8333, 0.2718], ["H", 0.5, 0.3333, 0.2718], ["H", 0.6667, 0.6667, 0.2718], ["H", 0.8333, 0.0, 0.2718], ["H", 0.6667, 0.1667, 0.2718], ["H", 0.8333, 0.5, 0.2718], ["H", 0.0, 0.8333, 0.2718], ["H", 0.0, 0.3333, 0.2718], ["O", 0.5198, 0.643, 0.8956], ["Si", 0.9983, 0.7426, 0.6958], ["O", 0.1653, 0.0236, 0.7734], ["O", 0.3209, 0.6464, 0.961], ["Hf", 0.8309, 0.3801, 0.7006], ["O", 0.4383, 0.2905, 0.7205], ["Hf", 0.1851, 0.5322, 0.7041], ["Hf", 0.3527, 0.0081, 0.9393], ["O", 0.3009, 0.2429, 0.8247], ["O", 0.7352, 0.4243, 0.7354], ["O", 0.1508, 0.5199, 0.8201], ["Si", 0.4718, 0.4493, 0.7079], ["O", 0.3074, 0.1492, 0.9626], ["O", 0.6319, 0.4279, 0.9057], ["O", 0.823, 0.1617, 0.9626], ["O", 0.8616, 0.6763, 0.672], ["Hf", 0.7966, 0.4978, 0.9336], ["Hf", 0.138, 0.8886, 0.8731], ["Hf", 0.5527, 0.2202, 0.7473], ["Hf", 0.2901, 0.052, 0.8086], ["O", 0.8343, 0.1703, 0.6705], ["O", 0.6919, 0.4763, 0.7941], ["O", 0.6684, 0.8343, 0.9624], ["O", 0.8584, 0.323, 0.8517], ["Hf", 0.8516, 0.123, 0.8639], ["O", 0.9956, 0.3433, 0.7212], ["Hf", 0.4993, 0.4302, 0.8135], ["Hf", 0.7139, 0.3056, 0.8174], ["O", 0.0816, 0.6993, 0.78], ["O", 0.0235, 0.8692, 0.7203], ["Hf", 0.2542, 0.7037, 0.7929], ["O", 0.0469, 0.2295, 0.8477], ["O", 0.8558, 0.0458, 0.7257], ["Hf", 0.0201, 0.5426, 0.8548], ["Hf", 0.9728, 0.9755, 0.7588], ["O", 0.0885, 0.9333, 0.8315], ["O", 0.1584, 0.3479, 0.6699], ["O", 0.1822, 0.3315, 0.9605], ["O", 0.0451, 0.2216, 0.7797], ["O", 0.994, 0.5128, 0.9613], ["O", 0.7044, 0.1782, 0.7245], ["O", 0.3552, 0.0486, 0.8577], ["O", 0.6361, 0.0848, 0.8426], ["O", 0.5432, 0.8304, 0.7304], ["Hf", 0.8765, 0.5822, 0.7684], ["O", 0.8266, 0.6559, 0.9611], ["O", 0.7945, 0.9927, 0.7801], ["O", 0.496, 0.5051, 0.9624], ["O", 0.3937, 0.0346, 0.7328], ["O", 0.3176, 0.1493, 0.6694], ["Hf", 0.1796, 0.3397, 0.8145], ["O", 0.302, 0.8426, 0.9076], ["O", 0.957, 0.1138, 0.9057], ["O", 0.9862, 0.0154, 0.961], ["O", 0.3152, 0.6609, 0.6715], ["O", 0.6759, 0.851, 0.6705], ["O", 0.666, 0.1368, 0.7848], ["O", 0.1364, 0.1455, 0.7253], ["Hf", 0.8612, 0.7801, 0.8336], ["O", 0.1486, 0.8323, 0.6739], ["Hf", 0.6205, 0.9389, 0.8072], ["O", 0.4797, 0.7443, 0.7907], ["O", 0.3778, 0.9165, 0.8039], ["O", 0.2132, 0.5256, 0.9072], ["O", 0.5011, 0.4808, 0.6714], ["O", 0.6717, 0.005, 0.8985], ["Hf", 0.4788, 0.9572, 0.8744], ["O", 0.8729, 0.7765, 0.7817], ["O", 0.4849, 0.2258, 0.7907], ["O", 0.1819, 0.8261, 0.9617], ["O", 0.9247, 0.8015, 0.877], ["O", 0.683, 0.3402, 0.6697], ["Hf", 0.4642, 0.2698, 0.885], ["O", 0.0077, 0.4942, 0.6699], ["O", 0.2575, 0.6269, 0.7476], ["O", 0.7902, 0.9441, 0.8385], ["O", 0.986, 0.6104, 0.7177], ["O", 0.8788, 0.3894, 0.7836], ["O", 0.4918, 0.7934, 0.8513], ["O", 0.5024, 0.9987, 0.9638], ["Hf", 0.4591, 0.6379, 0.7505], ["O", 0.1997, 0.0323, 0.9097], ["O", 0.6355, 0.6472, 0.8376], ["O", 0.3232, 0.323, 0.9075], ["Hf", 0.7821, 0.0028, 0.9358], ["O", 0.8957, 0.5964, 0.8333], ["Si", 0.5034, 0.6471, 0.8584], ["Hf", 0.0139, 0.1725, 0.6953], ["Hf", 0.6454, 0.9751, 0.7], ["O", 0.5021, 0.1257, 0.9065], ["O", 0.5113, 0.9982, 0.6711], ["Hf", 0.1405, 0.1639, 0.9304], ["O", 0.5902, 0.5765, 0.7298], ["O", 0.5783, 0.3382, 0.8466], ["O", 0.0068, 0.0189, 0.6687], ["O", 0.6828, 0.3388, 0.9627], ["O", 0.1858, 0.7452, 0.8546], ["O", 0.3324, 0.4728, 0.7163], ["O", 0.3772, 0.4911, 0.8456], ["Hf", 0.1599, 0.6437, 0.9309], ["Hf", 0.2492, 0.0566, 0.7093], ["O", 0.9782, 0.5723, 0.9025], ["Hf", 0.8616, 0.2007, 0.7614], ["Hf", 0.3807, 0.5189, 0.9278], ["O", 0.3767, 0.4612, 0.7833]]}, "definitions": "The barrier for holes is the channel's valence edge less the insulator's, and that for electrons is the insulator's conduction edge less the channel's. By our own rule, the glass's valence edge passes over one filled level for every 20 anions, which in oxides usually puts it 0.2 to 0.7 eV under the highest, and with nitrogen can put it further. Its conduction edge passes over up to as many empty levels that are spread over fewer than ten atoms.", "run_times": ["r²SCAN and HSE06 on the channel's crystal (8 atoms): 8 s on 16 vCPUs (Intel Xeon).", "melt, quench and vibrations of the glass with PET-MAD, 6 runs (99 atoms): 1,576 to 2,757 s each on 4 vCPUs (AMD EPYC).", "r²SCAN relaxation of the glass in the DFT code, 6 runs (99 atoms): 158 to 299 s each on 16 vCPUs (AMD EPYC, Intel Xeon).", "levels of the glass in the DFT code, once with HSE06 and twice with dielectric-dependent PBE0, 6 runs (99 atoms): 419 to 753 s each on 16 vCPUs (AMD EPYC, Intel Xeon).", "melt and quench of the insulator on the channel with PET-MAD, 10 runs (273 atoms): 605 to 1,688 s each on 16 vCPUs (AMD EPYC, Intel Xeon).", "r²SCAN relaxation of the stack in the DFT code, 10 runs (369 atoms): 255 to 599 s each on 16 vCPUs (Intel Xeon)."]}